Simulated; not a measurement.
{"formula": "In(NO3)3", "space_group": "Cc", "property": "point defect", "of": {"defect": "C on O's site", "site_is_one_of": [["O", "4a", 0.0424, 0.3321, 0.8116], ["O", "4a", 0.0559, 0.3864, 0.3635], ["O", "4a", 0.1615, 0.0593, 0.0649], ["O", "4a", 0.1908, 0.2958, 0.2156], ["O", "4a", 0.3361, 0.1312, 0.2678], ["O", "4a", 0.3648, 0.3312, 0.5858], ["O", "4a", 0.4074, 0.5103, 0.8023], ["O", "4a", 0.4879, 0.0118, 0.5952], ["O", "4a", 0.5246, 0.4723, 0.7075]]}, "method": {"name": "r²SCAN supercell at one k-point, searched from several starting structures in PBEsol, corrected for its size, and set against HSE06's band edges", "program": "VASP 6.6.1, with our DFT code for the band edges and the permittivity, and pydefect 0.10.1 for the correction", "known_error": "Twenty-four acceptors' levels were 0.26 eV from measured ones on average, and mostly too deep; formation energies were 0.5 eV off for Schottky and Frenkel pairs, nearly all in halides, and a like calculation of neutral oxygen vacancies was 0.8 eV off."}, "notes": ["Only the nearest neighbours are listed, so longer bonds may be left out.", "The remaining notes are on the crystal's structure and ground state.", "The gap in r²SCAN is typically 20 to 30% too narrow, by our tests."], "caution": "Some of these results are doubtful; see the notes after them.", "structure": {"cell": {"a": 13.713, "b": 7.641, "c": 8.842, "beta": 122.23}, "sites": [["In", "4a", 0, 0.2292, 0], ["N", "4a", 0.0294, 0.4918, 0.7616], ["N", "4a", 0.2309, 0.162, 0.1845], ["N", "4a", 0.4321, 0.4388, 0.6996], ["O", "4a", 0.0424, 0.3321, 0.8116], ["O", "4a", 0.0559, 0.3864, 0.3635], ["O", "4a", 0.1615, 0.0593, 0.0649], ["O", "4a", 0.1908, 0.2958, 0.2156], ["O", "4a", 0.3361, 0.1312, 0.2678], ["O", "4a", 0.3648, 0.3312, 0.5858], ["O", "4a", 0.4074, 0.5103, 0.8023], ["O", "4a", 0.4879, 0.0118, 0.5952], ["O", "4a", 0.5246, 0.4723, 0.7075]], "relaxed_in": "r²SCAN", "starting_structure": "a calculated one from the Alexandria database"}, "values": {"stable_charges": null, "transition_levels": null, "formation_energy_with_fermi_level_at_valence_band_top_eV": null, "formation_energy_with_fermi_level_in_mid_gap_eV": null}, "ground_state": {"method": "r²SCAN", "program": "our DFT code", "energy_above_hull_meV_per_atom": 0, "magnetic_order": "none"}, "notes_on_the_results": {"notes": ["Charges from +2 to −2 were calculated, in a supercell of 104 atoms whose images lie 11.7 Å apart. There, at one mean-value k-point, away from Γ, VASP relaxed 18 defect structures with PBEsol, and then, with r²SCAN, the best at each charge that the defect held. A relaxation stops, often at its first step in the second functional, once it is predicted to gain under 4 meV more in the first or 8 meV in the second, and that gain is counted. One that runs out of steps may have up to 50 meV left. The size correction (after Kumagai and Oba) uses a static permittivity of 4.3 to 5.6 by axis. Of the nine sites that O has, only three were calculated.", "The band edges are HSE06's, by our DFT code, 5.3 eV apart. Aligned by the mean electrostatic potential, HSE06's valence-band top lies 0.97 eV below r²SCAN's, and its conduction-band bottom 0.54 eV above r²SCAN's, whose gap is 3.79 eV with the supercell's settings. Unless it is said below, a deep level stays put while those edges move, so its depth changes by that edge's shift.", "The defect's levels aren't settled, since at a charge of +2, 0 and −2 a run didn't finish or didn't settle.", "The study goes on without counting those runs of the defect, so none of the numbers below is settled. That leaves no calculated state at a charge of +2, though one there may be stable. It may lie far lower, so any formation energy below may be far too high, and any charge beyond those that were calculated is a guess. As the Fermi level rises through the gap, the defect's charge goes from +1 to 0, then −1. (+1/0) lies 1.87 eV above the valence-band top and 3.43 eV below the conduction-band bottom. (0/−1) lies 3.44 eV above the valence-band top and 1.86 eV below the conduction-band bottom.", "At a charge of −1, with one unpaired electron and 75% of the atoms' spin on two O and one N, it has 1 O at 1.25 Å and 1 N at 1.40 Å, where O had 1 N at 1.26 Å, and lies 0.4 Å off the site, and one O atom has moved 1.8 Å towards the defect's site. At a charge of 0, it has 1 O at 1.19 Å, where O had 1 N at 1.26 Å (of which 1 N is now 1.63 Å away), and lies 0.5 Å off the site, and one O atom has moved 2.0 Å towards the defect's site. At a charge of +1, with one unpaired electron and 94% of the atoms' spin on one N and two O, it has 1 O at 1.20 Å, where O had 1 N at 1.26 Å (of which 1 N is now 1.67 Å away), and lies 0.6 Å off the site, and one O atom has moved 1.9 Å towards the defect's site.", "Formation energy, not settled: 6.35 eV with the Fermi level in mid-gap (4.48 eV at the valence-band top and 4.48 eV at the conduction-band bottom), with chemical potentials, counted from the elements at 0 K, of −4.09 eV for C and 0.00 eV for O, in equilibrium with solid In₂O₃ from the Materials Project and solid CO₂ from the Materials Project. By these energies the crystal can't form from N₂ and O₂ at 1000 K and 1 bar (−1.03 eV for N and −1.10 eV for O), so the growth that needs the least of those gases is taken, whether or not it is the best.", "At a charge of +1 the defect can capture an electron from the conduction-band bottom, which frees 3.43 eV. Its luminescence isn't settled, since its levels aren't, so these numbers are only for information. The atoms then move, by 12.3 amu^½ Å in mass-weighted distance, and give 1.91 eV to phonons, so the emission peaks at 1.52 eV. Of that relaxation, 0.31 eV is the correction for the cell's size, mostly for the ions' polarisation beyond it. The motion and its forces are only those within the cell. By the forces that set off that motion, the phonons' mean energy is 73 meV, and so the Huang–Rhys factor is 26. That makes the band 0.88 eV wide at half its height in the cold, and 0.93 eV at 300 K. The two states' parabolas cross 0.30 eV up, which is the classical barrier to capture without light. Any error in HSE06's gap passes into these energies.", "At a charge of +2, 0 and −2 at least one starting structure didn't settle, or rearranged the whole cell, and is left out. It didn't settle on every site, so a lower one may have been missed.", "The remaining notes are on the crystal's structure and ground state.", "The crystal's relaxation moved far from the starting structure."]}, "run_times": {"this_property": ["Our DFT code, r²SCAN single point (26 atoms, 3×3×3 k-mesh): 17 s on 4 vCPUs (AMD EPYC).", "Our DFT code, HSE06 single point with band energies (26 atoms, 16 k-points, bands at 1 k-point): 93 s on 16 vCPUs (AMD EPYC).", "Our DFT code, r²SCAN single point with band energies (26 atoms, 60 k-points, bands at 4 k-points): 12 s on 16 vCPUs (AMD EPYC).", "Our DFT code, r²SCAN DFPT Γ-point phonons, permittivity and Born charges with their ground state (26 atoms, 3×3×3 k-mesh, further k-points of its own for the field's response): 82 s on 16 vCPUs (AMD EPYC).", "pydefect, finite-size charge corrections, 14 runs: 2 to 3 s each on 4 vCPUs, summing to 32 s.", "Its runs, timed or not, include those on the perfect crystal, and any on an element, but not those behind its hull of competing phases."]}}